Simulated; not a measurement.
{"material": "amorphous La₅₀Pb₅₀ oxide", "nominal_atomic_percent": {"La": 22.22, "O": 55.56, "Pb": 22.22}, "how_its_cells_were_made": "The learned potential PET-MAD-S 1.6 cooled 6 melts of about 99 atoms (starting temperature 3800 to 4500 K) at 83 to 99 K/ps, with its pressure corrected to DFT's, to 45% of their starting temperature, and then to 300 K in a few ps. VASP, in r²SCAN+rVV10 without spin, then relaxed each glass's atoms and volume at 0 K. Springs kept the hot anions from pairing. So fast a quench leaves more disorder than a real glass has, and the composition may really crystallise or unmix.", "cell": "Number 1 of 6. One cell's values scatter about the glass's.", "atoms_in_the_cell": {"La": 22, "O": 55, "Pb": 22}, "structure": {"method": "A learned potential's quench, last relaxed in r²SCAN+rVV10 by our DFT code.", "cubic_cell_side_angstrom": 12.482, "positions_angstrom": {"La": [[8.43, 5.2, 6.59], [3.97, 0.26, 1.61], [10.29, 7.23, 0.24], [2.7, 2.72, 11.63], [0.98, 9.56, 2.4], [5.62, 3.97, 9.03], [8.3, 7.61, 9.53], [5.8, 4.06, 4.11], [1.47, 6.35, 0.75], [2.04, 6.54, 5.15], [5.58, 5.81, 12.22], [9.59, 1.91, 3.51], [9.1, 3.35, 10.17], [7.39, 9.87, 6.97], [11.41, 3.51, 0.59], [2.17, 5.45, 9.35], [7.13, 11.67, 3.58], [7.64, 1.59, 6.85], [7.72, 7.99, 3.94], [6.89, 2.49, 0.66], [2.35, 3.56, 2.78], [12.43, 1.44, 9.46]], "O": [[11.2, 1.52, 1.88], [8.65, 12.02, 7.65], [5.04, 8.08, 11.62], [6.21, 4.66, 6.42], [11.59, 5.78, 1.51], [9.98, 7.91, 2.75], [0.51, 8.14, 4.1], [2.06, 1.57, 1.38], [6.54, 9.36, 9.09], [7.74, 5.56, 4.12], [3.95, 4.67, 10.79], [1.29, 5.39, 6.87], [9.17, 3.17, 5.6], [5.4, 1.7, 8.08], [3.56, 4.68, 4.76], [9.39, 5.68, 8.73], [6.43, 1.85, 4.85], [2.86, 8.41, 1.56], [8.7, 0.18, 4.94], [2.29, 11.16, 1.39], [6.94, 4.03, 11.23], [12.4, 8.59, 0.6], [3.72, 5.62, 1.34], [4.68, 11.84, 3.73], [11.28, 1.21, 5.31], [1.42, 2.57, 4.66], [8.07, 7.29, 11.85], [5.3, 11.46, 6.64], [11.58, 11.64, 9.09], [9.3, 9.36, 8.29], [9.0, 9.9, 4.95], [1.1, 0.38, 7.24], [6.25, 7.65, 1.79], [4.87, 1.5, 12.16], [1.3, 5.65, 3.23], [10.65, 2.56, 8.43], [7.88, 1.12, 11.47], [5.15, 11.09, 0.28], [10.82, 7.86, 10.51], [1.47, 3.31, 9.69], [8.12, 10.0, 2.3], [7.58, 7.48, 6.43], [1.43, 0.8, 11.17], [1.35, 7.03, 10.94], [7.78, 3.39, 8.29], [7.97, 0.76, 2.04], [6.17, 9.55, 4.7], [10.5, 5.01, 11.39], [10.78, 1.91, 11.36], [6.12, 6.48, 8.98], [6.33, 4.51, 1.74], [1.26, 4.07, 0.44], [3.89, 5.15, 7.88], [9.09, 3.38, 1.65], [4.42, 2.29, 2.96]], "Pb": [[2.59, 3.55, 6.59], [9.48, 11.1, 9.55], [6.97, 9.17, 0.25], [10.14, 10.05, 3.03], [8.32, 5.41, 1.95], [10.23, 11.6, 6.09], [4.33, 7.21, 2.71], [11.51, 6.39, 3.67], [6.0, 12.41, 11.02], [9.68, 0.32, 0.23], [4.75, 8.25, 9.46], [5.3, 6.6, 6.77], [4.36, 1.2, 4.98], [11.3, 3.18, 6.42], [4.2, 10.21, 5.15], [0.83, 0.54, 4.93], [4.14, 0.01, 8.19], [11.39, 5.88, 9.54], [0.57, 0.13, 0.6], [0.27, 8.95, 10.87], [0.46, 10.83, 7.67], [3.41, 9.74, 12.23]]}}, "density": {"method": "The volume that VASP's r²SCAN+rVV10 gave after the learned potential's quench.", "known_error": "It was 4% from the measured density (root mean square) in 45 oxide glasses and dense films.", "g_per_cm3": 7.25}, "thermal_conductivity": {"method": "Calculated by the harmonic theory of Allen and Feldman, in r²SCAN+rVV10 without spin, by our plane-wave PAW DFT code. That relaxed the cell's atoms again at its volume, to 0.003 eV/Å, and found its force constants by perturbation theory, at 500 eV and Γ. They were interpolated to 4×4×4 wavevectors, with the long-ranged forces of the Born charges. A mode's diffusivity sums its couplings to the others by the heat flux, and we gave that sum's delta function a Gaussian's standard deviation of 0.68 meV, which is four spacings of the lower half of the modes. The modes have Bose–Einstein statistics, and the structure is frozen at every temperature. Anharmonicity, the long free paths of sound waves, any electrons' heat and a film's interfaces are left out.", "known_error": "It usually reads low, and it failed its check on films. For about 55 bulk oxide glasses at room temperature, it gave a median 0.8 of the measured value, and 0.65 to 1.1 for eight in ten. About a quarter of those were measured as diffusivities, which we multiplied by our own heat capacities. For 19 oxide and nitride films the median was 0.8 too, but that range was 0.5 to 1.6, and it predicted the changes between one laboratory's films no better than assuming none. In–Zn and In–Ga–Zn oxides read 0.45 to 0.75, and no oxide of Hf or Zr could be checked. Other temperatures are nearly unchecked, and the cold values can be much lower still, as Si₃N₄'s was at 100 K.", "cautions": ["Some of these results are doubtful; see the notes after them."], "at_300_k_w_per_m_k": 0.468, "along_x_y_and_z_at_300_k_w_per_m_k": [0.481, 0.453, 0.469], "by_temperature_w_per_m_k": {"100 K": 0.274, "150 K": 0.356, "200 K": 0.41, "250 K": 0.445, "300 K": 0.468, "400 K": 0.494, "500 K": 0.507, "600 K": 0.515}, "notes_on_the_results": {"cautions": ["In this cell, the Bragg reflections are near or over our limit for a glass, so there may be some crystalline order."]}}, "dielectric_response": {"method": "Perturbation theory in r²SCAN+rVV10 by our DFT code, on a shifted 2×2×2 mesh, with the ions' part from the harmonic modes at Γ. One soft mode can dominate that part in a cell.", "known_error": "These weren't themselves checked against measurements. In 356 oxide cells both constants were a median 2% above those of a method in VASP, whose static constant erred by about 25% against measured oxides. That one was 1.6 to 1.8 times too high for five of nine films with much La or Zr, and only 0.4 to 0.6 of the four highest measured constants, those of Nb₂O₅, SrTa₂O₆, LaLuO₃ and a bismuth borate.", "electronic_dielectric_constant": 4.9, "static_dielectric_constant": 19.2, "mean_born_charges_e": {"La": 4.14, "O": -2.67, "Pb": 2.53}}, "run_times": ["r²SCAN+rVV10 relaxation, perturbation theory with a field and Allen–Feldman sums in our DFT code (99 atoms): 1,096 s on 16 vCPUs (AMD EPYC)."]}